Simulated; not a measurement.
{"formula": "LiDyP4O12", "space_group": "C2/c", "property": "phonon spectrum", "method": {"name": "harmonic phonons by finite displacements in r²SCAN", "program": "Our DFT code for the forces and phonopy 4.13 for the interpolation, with our own scripts for the force constants and sums", "known_error": "In our tests of r²SCAN on insulators without moments, the highest optical frequency at Γ, without any longitudinal shift, was typically 1.3% from the measured one (91 crystals) and the entropy at 298 K 1.2% (62), with nine in ten within about 6 and 4%, but one soft polar mode was 30% too low."}, "notes": ["The force constants are from frozen waves at 6 distinct wavevectors, on a superlattice that is at least 14 Å across.", "The LO–TO splitting is from Born charges and ε∞ found by perturbation theory in our DFT code with r²SCAN.", "The optical frequencies at Γ are without the shift of the longitudinal modes.", "The sums over the modes are given whether or not the crystal survives to each temperature, and leave out anharmonicity and thermal expansion.", "The sums also lack the part of the 4f electrons that are held in the core.", "An instability between the calculated wavevectors could be missed, as could a weak one to a uniform strain.", "The Debye temperature is that of a Debye spectrum with the same mean frequency, and can lie far from the usual one, which rests on the sound waves.", "The dispersion's lines are in the reciprocal axes of the conventional cell, and run from Γ up to the wave that doubles the primitive cell. A point with * is interpolated, which is least sure for the lowest branches, and can make a real mode imaginary. At ζ = 0 the longitudinal modes have their shift for that direction. Only the lowest and the highest modes are listed, and … stands for the rest.", "Wavevectors q are in the reciprocal axes of the conventional cell.", "Our tests of these vibrations against measurement had no crystal with a partly filled 4f shell in the core.", "The remaining notes are on the crystal's structure and ground state.", "Dy is calculated as trivalent, with its 4f electrons held in the core, so their moment and levels are left out. Its PAW file is pslibrary's, regenerated with an added f projector that was set by agreement with VASP.", "The gap in r²SCAN is usually too narrow, but the 4f levels that are left out, above all Pr's and Tb's, can really lie inside a wide gap, and make the real one narrower still."], "structure": {"cell": {"a": 16.247, "b": 7.015, "c": 9.567, "beta": 126.1}, "sites": [["Li", "4e", 0, 0.207, 0.25], ["Dy", "4e", 0, 0.7037, 0.25], ["P", "8f", 0.1372, 0.052, 0.1595], ["P", "8f", 0.1459, 0.3504, 0.597], ["O", "8f", 0.0647, 0.0028, 0.2025], ["O", "8f", 0.0698, 0.4167, 0.416], ["O", "8f", 0.1128, 0.2165, 0.0428], ["O", "8f", 0.128, 0.3842, 0.7303], ["O", "8f", 0.1563, 0.1257, 0.579], ["O", "8f", 0.2451, 0.0778, 0.3423]], "relaxed_in": "r²SCAN", "starting_structure": "a measured one from the Crystallography Open Database"}, "values": {"has_imaginary_modes": false, "highest_frequency_cm-1": 1347, "optical_frequencies_at_gamma_cm-1": [71, 78, 93, 100, 112, 120, 124, 124, 128, 134, 136, 148, 150, 152, 162, 164, 169, 175, 183, 183, 194, 201, 202, 202, 217, 226, 229, 263, 278, 285, 288, 307, 311, 316, 320, 325, 336, 338, 339, 345, 357, 359, 386, 386, 388, 388, 395, 400, 402, 416, 427, 433, 436, 446, 450, 452, 462, 474, 477, 499, 505, 506, 510, 524, 525, 541, 566, 575, 578, 591, 594, 597, 597, 681, 697, 720, 725, 753, 770, 797, 809, 918, 918, 1002, 1007, 1036, 1049, 1070, 1071, 1078, 1086, 1101, 1106, 1122, 1129, 1161, 1179, 1218, 1221, 1227, 1244, 1247, 1247, 1259, 1325], "highest_longitudinal_frequency_at_gamma_cm-1": 1338, "frequencies_at_zone_boundary_cm-1": {"q = (1, 0, 1/2)": [52, 52, 63, 63, 93, 93, 105, 105, 122, 122, 129, 129, 130, 130, 142, 142, 169, 169, 173, 173, 174, 174, 179, 179, 204, 204, 215, 215, 224, 224, 274, 274, 290, 290, 309, 309, 320, 320, 324, 324, 340, 340, 357, 357, 370, 370, 383, 383, 393, 393, 408, 408, 425, 425, 438, 438, 443, 443, 466, 466, 468, 468, 504, 504, 518, 518, 524, 524, 558, 558, 575, 575, 590, 590, 599, 599, 690, 690, 725, 725, 763, 763, 804, 804, 918, 918, 1010, 1010, 1062, 1062, 1065, 1065, 1076, 1076, 1112, 1112, 1129, 1129, 1166, 1166, 1222, 1222, 1232, 1232, 1256, 1256, 1320, 1320], "q = (1, 0, 0)": [60, 73, 74, 86, 102, 102, 102, 103, 107, 112, 123, 126, 128, 134, 134, 136, 146, 163, 165, 171, 175, 182, 192, 195, 200, 208, 208, 215, 224, 225, 274, 280, 282, 290, 302, 310, 321, 328, 328, 333, 341, 347, 356, 357, 367, 379, 384, 384, 394, 405, 406, 412, 418, 427, 431, 440, 444, 446, 458, 465, 469, 473, 498, 504, 507, 510, 520, 530, 553, 572, 575, 575, 589, 591, 595, 607, 689, 695, 723, 725, 754, 773, 798, 809, 918, 918, 1007, 1017, 1033, 1059, 1059, 1072, 1074, 1102, 1114, 1121, 1134, 1153, 1176, 1198, 1218, 1221, 1227, 1241, 1243, 1248, 1250, 1347], "q = (0, 0, 1/2)": [62, 62, 69, 69, 92, 92, 99, 99, 106, 106, 125, 125, 133, 133, 149, 149, 159, 159, 168, 168, 178, 178, 189, 189, 203, 203, 216, 216, 228, 228, 270, 270, 285, 285, 317, 317, 320, 320, 334, 334, 336, 336, 352, 352, 370, 370, 389, 389, 394, 394, 407, 407, 432, 432, 436, 436, 442, 442, 460, 460, 472, 472, 503, 503, 517, 517, 527, 527, 550, 550, 578, 578, 591, 591, 601, 601, 690, 690, 724, 724, 767, 767, 803, 803, 918, 918, 1008, 1008, 1059, 1059, 1068, 1068, 1079, 1079, 1105, 1105, 1132, 1132, 1168, 1168, 1222, 1222, 1235, 1235, 1248, 1248, 1326, 1326], "q = (1/2, 1/2, 1/2)": [68, 73, 77, 87, 97, 101, 104, 109, 115, 120, 125, 125, 128, 138, 143, 149, 153, 161, 164, 170, 175, 180, 185, 196, 198, 202, 209, 216, 222, 223, 268, 270, 277, 293, 314, 315, 320, 325, 326, 330, 338, 341, 345, 358, 360, 360, 382, 391, 395, 397, 400, 411, 421, 422, 432, 434, 435, 439, 459, 463, 476, 480, 497, 506, 528, 530, 534, 544, 556, 563, 569, 578, 594, 600, 601, 606, 697, 698, 708, 710, 782, 785, 787, 792, 957, 957, 973, 975, 1064, 1067, 1077, 1081, 1084, 1086, 1094, 1098, 1143, 1152, 1157, 1160, 1225, 1225, 1237, 1240, 1257, 1257, 1293, 1309], "q = (1/2, 1/2, 0)": [73, 73, 77, 86, 91, 102, 108, 114, 118, 118, 124, 128, 129, 133, 137, 145, 152, 163, 165, 174, 176, 180, 189, 192, 198, 203, 204, 214, 220, 226, 270, 277, 279, 288, 310, 313, 317, 325, 330, 330, 336, 337, 354, 356, 357, 367, 378, 389, 393, 398, 402, 411, 424, 426, 427, 433, 434, 436, 454, 465, 479, 484, 494, 509, 525, 534, 535, 538, 559, 562, 570, 580, 595, 600, 604, 605, 697, 697, 709, 712, 776, 779, 792, 794, 956, 961, 965, 980, 1064, 1067, 1079, 1080, 1085, 1085, 1095, 1123, 1144, 1149, 1156, 1162, 1220, 1225, 1229, 1244, 1248, 1249, 1294, 1311]}, "dispersion_cm-1": {"(ζ, 0, 0)": {"ζ = 0": [0, 0, 0, 71, 78, 93, 100, 112, 120, 124, 124, 128, 134, 138, 148, 151, 152, "…", 1246, 1247, 1247, 1259, 1325], "ζ = 1/2*": [40, 41, 72, 77, 91, 96, 99, 108, 111, 119, 124, 128, 130, 133, 142, "…", 1243, 1244, 1248, 1254, 1337], "ζ = 1": [60, 73, 74, 86, 102, 102, 102, 103, 107, 112, 123, 126, 129, 134, 134, "…", 1241, 1243, 1249, 1250, 1347]}, "(0, ζ, 0)": {"ζ = 0": [0, 0, 0, 71, 78, 93, 100, 112, 120, 124, 124, 134, 134, 136, 150, 152, 158, "…", 1244, 1247, 1259, 1283, 1326], "ζ = 1/2*": [58, 70, 83, 87, 89, 105, 106, 108, 118, 122, 125, 127, 132, 137, 138, "…", 1244, 1248, 1251, 1290, 1313], "ζ = 1": [60, 73, 74, 86, 102, 102, 102, 103, 107, 112, 123, 126, 129, 134, 134, "…", 1241, 1243, 1249, 1250, 1347]}, "(0, 0, ζ)": {"ζ = 0": [0, 0, 0, 71, 78, 93, 101, 112, 120, 124, 124, 128, 134, 136, 148, 150, 152, "…", 1247, 1247, 1259, 1323, 1325], "ζ = 1/4*": [34, 35, 56, 74, 84, 99, 100, 106, 107, 119, 124, 125, 134, 141, 144, "…", 1243, 1247, 1255, 1324, 1326], "ζ = 1/2": [62, 62, 69, 69, 92, 92, 99, 99, 106, 106, 125, 125, 133, 133, 149, 149, 159, 159, 168, 168, 178, 178, 189, 189, 203, 203, 216, 216, 228, 228, "…", 1168, 1168, 1222, 1222, 1235, 1235, 1248, 1248, 1326, 1326]}}, "density_of_states": {"bin_width_cm-1": 100, "percent_of_modes": [6, 17, 9, 15, 12, 11, 3, 5, 1, 3, 7, 5, 6, 1]}, "mean_frequency_cm-1": 530, "mean_frequency_by_element_cm-1": {"Li": 391, "Dy": 129, "P": 646, "O": 537}, "debye_temperature_of_the_mean_frequency_K": 1017, "widest_gap_cm-1": 106, "branch_groups": [{"branches": 30, "range_cm-1": [0, 232], "kinetic_energy_percent": {"O": 61, "Dy": 19, "P": 18}}, {"branches": 46, "range_cm-1": [263, 611], "kinetic_energy_percent": {"O": 71, "P": 16, "Li": 12}}, {"branches": 4, "range_cm-1": [681, 730], "kinetic_energy_percent": {"O": 56, "P": 43}}, {"branches": 4, "range_cm-1": [753, 811], "kinetic_energy_percent": {"P": 61, "O": 39}}, {"branches": 4, "range_cm-1": [917, 1017], "kinetic_energy_percent": {"O": 82, "P": 18}}, {"branches": 12, "range_cm-1": [1033, 1198], "kinetic_energy_percent": {"O": 78, "P": 22}}, {"branches": 8, "range_cm-1": [1218, 1347], "kinetic_energy_percent": {"O": 55, "P": 44}}], "zero_point_energy_meV_per_atom": 98.6, "vibrational_free_energy_meV_per_atom": {"50 K": 98, "100 K": 97, "200 K": 90, "298 K": 77, "600 K": 8, "1000 K": -135}, "vibrational_entropy_J_per_K_mol_atoms": {"50 K": 1.0, "100 K": 3.8, "200 K": 9.9, "298 K": 15.3, "600 K": 28.3, "1000 K": 39.7}, "isochoric_heat_capacity_J_per_K_mol_atoms": {"50 K": 2.3, "100 K": 6.0, "200 K": 11.8, "298 K": 15.5, "600 K": 21.1, "1000 K": 23.3}, "isochoric_specific_heat_at_298_K_J_per_g_K": 0.577, "mean_on_site_force_constant_N_per_m": {"Li": 67, "Dy": 215, "P": 1046, "O": 396}, "rms_displacement_along_one_axis_at_298_K_Å": {"Li": 0.114, "Dy": 0.074, "P": 0.074, "O": 0.099}, "rms_displacement_along_one_axis_at_0_K_Å": {"Li": 0.083, "Dy": 0.032, "P": 0.041, "O": 0.059}, "rms_displacement_by_axis_at_298_K_Å": {"Li": {"a": 0.12, "b": 0.102, "c": 0.116}, "Dy": {"a": 0.074, "b": 0.073, "c": 0.073}, "P": {"a": 0.074, "b": 0.075, "c": 0.078}, "O": {"a": 0.1, "b": 0.097, "c": 0.099}}}, "ground_state": {"method": "r²SCAN", "program": "our DFT code", "energy_above_hull_meV_per_atom": 0, "magnetic_order_without_4f_moments": "none"}, "notes_on_the_results": {"notes": ["The zone's boundary is listed only where a wave doubles the cell. The softest mode there has 41% of its kinetic energy on O, 33% on Dy and 25% on P, and moves the atoms mostly along b. O moves furthest."]}, "run_times": {"this_property": ["Our DFT code, r²SCAN single point (36 atoms, 32 k-points): 18 s on 4 vCPUs (AMD EPYC).", "Our DFT code, r²SCAN single point, 246 runs: from 9 s (36 atoms, 32 k-points) to 60 s (72 atoms, 16 k-points) on 16 vCPUs, summing to 1.7 h.", "Our DFT code, r²SCAN DFPT permittivity and Born charges with their ground state (36 atoms, 24 k-points): 3.3 min on 16 vCPUs (AMD EPYC).", "phonopy, phonon spectrum and thermal properties from given force constants (36 atoms): 16 s on 4 vCPUs (AMD EPYC).", "phonopy, phonon density of states from given force constants (36 atoms): 8 s on 4 vCPUs (AMD EPYC).", "phonopy, phonon dispersion from given force constants (36 atoms): 2 s on 4 vCPUs (AMD EPYC).", "Together these used 29 vCPU-hours."]}}